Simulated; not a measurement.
{"formula": "Cs2CuF4", "space_group": "Cmce", "property": "relaxed structure and formation energy", "method": {"name": "r²SCAN", "program": "dft", "known_error": "On oxides and halides in our tests, it missed measured formation enthalpies by 0.07 eV per atom and volumes by 1% on average. Its competing phases and elements may have used any of our builds. Put on one zero, their energies agreed within 0.13 meV per atom in nine of ten, but about one magnetic run in fifty ended in another state."}, "notes": ["A learned potential took the relaxation's first steps, and DFT finished it. No distortion of lower symmetry was looked for, except any that an order of spins or orbitals brings, so the crystal may be unstable against one.", "The hull is built from a list of measured and predicted phases of these elements, in the same method. Most of those were relaxed by a learned potential and then loosely by DFT, which in a few left the potential's cell as it was.", "In our tests the cohesive energies of 22 transition metals missed by 0.4 eV per atom on average, and a compound carries its elements' errors in proportion.", "A label such as F1 counts that element's sites, in the structure's order.", "The formation energy is relative to bcc Cs, fcc Cu and F₂ molecules.", "r²SCAN can choose the wrong magnetic order, or give one to a crystal that really has none."], "caution": "Some of these results are doubtful; see the notes after them.", "structure": {"cell": {"a": 14.016, "b": 6.243, "c": 6.243}, "sites": [["Cs", "8d", 0.3556, 0, 0], ["Cu", "4a", 0, 0, 0], ["F", "8d", 0.1368, 0, 0], ["F", "8f", 0, 0.2158, 0.2158]], "relaxed_in": "r²SCAN", "before_relaxation": {"source": "a guess, made by putting other elements into another crystal's structure, and relaxing or resizing it with learned potentials", "space_group": "Cmce", "cell": {"a": 13.956, "b": 6.236, "c": 6.237}, "sites": [["Cs", "8d", 0.355, 0, 0], ["Cu", "4a", 0, 0, 0], ["F", "8d", 0.1375, 0, 0], ["F", "8f", 0, 0.2177, 0.2158]]}}, "values": {"formation_energy_eV_per_atom": -2.546, "energy_above_hull_meV_per_atom": 0, "cohesive_energy_eV_per_atom": 3.8, "band_gap_eV": 2.07, "gap_is_direct": false, "least_direct_gap_eV": 2.1, "density_g_per_cm3": 4.93, "volume_Å3_per_atom": 19.51, "magnetic_order": "ferromagnetic", "kind_of_order_is_decided_in_this_method": false, "net_moment_μB_per_formula_unit": 1.0, "dimensions_of_bonding": 3, "is_polar": false, "nearest_neighbours_Å": {"Cu–F": 1.91, "Cs–F": 3.01}, "neighbours": {"Cs": "9 F (4 at 3.01, 1 at 3.07 and 4 at 3.12 Å)", "Cu": "6 F (2 at 1.91, 2 at 1.92 and 2 at 2.51 Å)", "F1": "1 Cu at 1.92 Å and 5 Cs (1 at 3.07 and 4 at 3.12 Å)", "F2": "2 Cu at 1.91 and 2.51 Å (180° apart) and 4 Cs at 3.01 Å"}, "shortest_distances_of_other_pairs_Å": {"Cs–Cu": 3.72}, "lowest_mixture_of_other_formulas": [{"formula": "Cs3CuF5", "space_group": "P4/mbm", "share_of_atoms": 0.514, "formation_energy_eV_per_atom": -2.585, "structure_is_from": "Alexandria"}, {"formula": "Cs4Cu3F10", "space_group": "C2/m", "share_of_atoms": 0.486, "formation_energy_eV_per_atom": -2.425, "structure_is_from": "the Materials Project"}], "energy_above_that_mixture_meV_per_atom": -39}, "notes_on_the_results": {"notes": ["Through its 6 F, Cu shares corners with 4 Cu (Cu–F–Cu 180°). That count leaves out Cs.", "Another structure of this formula, one built by analogy with a form of K₂CuF₄, in space group I4/mcm, lies 15 meV per atom above the crystal.", "The relaxed crystal is itself among the listed phases, one built by analogy with a form of Cs₂AgF₄.", "The magnetic order is undecided, since the lowest states are too close to rank with confidence.", "The band gap is indirect, from a point near k = (0, 0, 0.2) to the zone-boundary point k = (1, 0, 0.5). Both edges of the gap belong to the minority spin. The least direct gap within one spin lies at a point near k = (0, 0.2, 0.13). Here k is in the reciprocal axes of the conventional cell.", "Without a U, the gap in r²SCAN of a compound with moments on an open d shell can be several times too narrow."]}, "run_times": {"relaxation_and_ground_state": ["The learned potential PET-MAD, first guess at the structure, which DFT may not use (14 atoms): 15 s on 4 vCPUs (Intel Xeon).", "r²SCAN single point, 11 runs: from 5 s (14 atoms, 36 k-points, light settings) to 28 s (28 atoms, 24 k-points, spin-polarised, light settings) on 4 vCPUs (AMD EPYC), summing to 2.4 min.", "r²SCAN single point, 7 runs (spin-polarised): from 10 s (28 atoms, 18 k-points, light settings) to 1.8 min (56 atoms, 72 k-points) on 16 vCPUs (AMD EPYC), summing to 3.5 min.", "r²SCAN relaxation (14 atoms, 36 k-points, spin-polarised, 5 steps): 9 s on 16 vCPUs (AMD EPYC).", "r²SCAN single point with band energies, 3 runs (14 atoms, 288 k-points, spin-polarised): from 19 s (bands at 10 k-points) to 23 s (bands at 52 k-points) on 16 vCPUs (AMD EPYC), summing to 64 s.", "Together these used 87 vCPU-minutes."]}}